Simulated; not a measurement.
{"formula": "Sc4ZrIn", "space_group": "Pmmm", "property": "Bader charges", "method": {"name": "r²SCAN, with Bader's analysis of the density", "program": "our DFT code", "known_error": "In our tests on over 100 crystals, our DFT code's and VASP's mean charges of an element differed by 0.01 e in the median, and by about 0.3 e at most, in perchlorates, where our DFT code's match a calculation with all the electrons."}, "notes": ["Sites are numbered by element in the order of the structure's list, and are given only where an element's atoms differ by 0.05 e or more.", "A Bader charge is not an oxidation state: in a salt it's usually smaller, and in an alloy it also counts how the atoms share the space.", "Our own script averages the atoms' charges, and gives any maximum of the density on a bond between two like atoms of a non-metal or metalloid to those atoms.", "Electrons between the atoms, as in an electride, count as an atom's unless the density has a maximum there."], "caution": "The crystal's structure or ground state is in some doubt; see the notes after the results.", "structure": {"cell": {"a": 3.296, "b": 4.446, "c": 9.68}, "sites": [["Sc", "2q", 0, 0, 0.3383], ["Sc", "2t", 0.5, 0.5, 0.1624], ["Zr", "1a", 0, 0, 0], ["In", "1h", 0.5, 0.5, 0.5]], "relaxed_in": "r²SCAN", "starting_structure": "a calculated one from the Alexandria database"}, "values": {"mean_charges_e": {"Sc": 0.96, "Zr": -1.94, "In": -1.9}, "charges_of_unlike_sites_e": {"Sc1": 1.0, "Sc2": 0.92}, "mean_basin_volumes_Å3": {"Sc": 16.3, "Zr": 39.5, "In": 37.0}}, "ground_state": {"method": "r²SCAN", "program": "our DFT code", "energy_above_hull_meV_per_atom": 90, "magnetic_order": "ferrimagnetic"}, "notes_on_the_results": {"notes": ["The remaining notes are on the crystal's structure and ground state.", "DFT often gives a metal weak moments that the real one lacks, so this one's may not be real."]}, "run_times": {"this_property": ["Our DFT code, r²SCAN single point with Bader charges (6 atoms, 648 k-points, spin-polarised): 1.9 min on 4 vCPUs (AMD EPYC)."]}}